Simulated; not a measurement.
{"formula": "MnIr", "space_group": "P4/mmm", "property": "Bader charges", "method": {"name": "r²SCAN, with Bader's analysis of the density", "program": "our DFT code", "known_error": "In our tests on over 100 crystals, our DFT code's and VASP's mean charges of an element differed by 0.01 e in the median, and by about 0.3 e at most, in perchlorates, where our DFT code's match a calculation with all the electrons."}, "notes": ["A Bader charge is not an oxidation state: in a salt it's usually smaller, and in an alloy it also counts how the atoms share the space.", "Our own script averages the atoms' charges, and gives any maximum of the density on a bond between two like atoms of a non-metal or metalloid to those atoms.", "Electrons between the atoms, as in an electride, count as an atom's unless the density has a maximum there.", "The values leave out spin–orbit coupling.", "The remaining notes are on the crystal's structure and ground state.", "r²SCAN can give a metal moments that are too large, or that the real one lacks, and can choose the wrong order.", "r²SCAN's large moments on Mn made several metals' volumes over 5% too large in our tests."], "values": {"mean_charges_e": {"Mn": 0.85, "Ir": -0.85}, "mean_basin_volumes_Å3": {"Mn": 9.6, "Ir": 17.5}}, "structure": {"cell": {"a": 2.739, "c": 3.613}, "sites": [["Mn", "1a", 0, 0, 0], ["Ir", "1d", 0.5, 0.5, 0.5]], "relaxed_in": "r²SCAN", "starting_structure": "a measured one from the Crystallography Open Database"}, "ground_state": {"method": "r²SCAN", "program": "our DFT code", "energy_above_hull_meV_per_atom": 0, "magnetic_order": "antiferromagnetic"}, "run_times": {"this_property": ["Our DFT code, r²SCAN single point with Bader charges (4 atoms, 3,744 k-points, spin-polarised): 15 s on 4 vCPUs (AMD EPYC)."]}}